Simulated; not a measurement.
{"formula": "CaSi2", "space_group": "P6_3mc", "property": "electric field gradients and quadrupole couplings", "method": {"name": "r²SCAN", "program": "dft", "known_error": "In our tests on 74 crystals, 83 quadrupole couplings of various elements lay typically 10% from the measured ones, and within 25% four times in five, though small ones can be far off."}, "notes": ["The gradients are for atoms at rest. Vzz is the tensor's principal value of largest size. A coupling is the size of eQVzz/h, for the isotope's tabulated quadrupole moment Q (Stone, IAEA, INDC(NDS)-0833, 2021). A site's number counts its element's sites in the structure's order."], "caution": "Some of these results are doubtful; see the notes after them.", "values": {"sites": {"Ca": {"Vzz_1e21_V_per_m2": -0.03}, "Si1": {"Vzz_1e21_V_per_m2": -2.0, "asymmetry": 0.0}, "Si2": {"Vzz_1e21_V_per_m2": -3.07, "asymmetry": 0.0}}}, "structure": {"cell": {"a": 3.861, "c": 10.206}, "sites": [["Ca", "2b", "1/3", "2/3", 0], ["Si", "2a", 0, 0, 0.215], ["Si", "2b", "1/3", "2/3", 0.3037]], "relaxed_in": "r²SCAN", "starting_structure": "a calculated one from the Alexandria database"}, "ground_state": {"method": "r²SCAN", "program": "dft", "energy_above_hull_meV_per_atom": 0, "magnetic_order": "none"}, "notes_on_the_results": {"notes": ["At Ca, a coarser mesh of k-points changes the gradient by 21%.", "At Si1 and Si2, a coarser mesh of k-points may change the gradient by up to a quarter, or by 0.04 × 10²¹ V/m² where it is small.", "At Ca the asymmetry comes out as 0.00, with Vzz along c (towards a neighbouring Si), and 43Ca's coupling and highest NQR line as 0.034 and 0.007 MHz. Only Vzz is given as a value, and it shows only that the gradient is near zero, since in a metal so small a one may be mostly the k-mesh's noise."]}, "run_times": {"this_property": ["r²SCAN single point with electric field gradients, 2 runs (6 atoms): 14 s (3,528 k-points) and 19 s (2,023 k-points) on 4 vCPUs."]}}